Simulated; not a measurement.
{"formula": "Al2TiO5", "space_group": "Cmc2_1", "property": "Pockels effect", "method": {"name": "r²SCAN perturbation theory for χ⁽²⁾, the Raman tensors, the Born charges and the vibrations at Γ, in a clamped cell at 0 K and at low optical frequency", "program": "The DFT code, with our own scripts for combining those by Veithen, Gonze and Ghosez's formula", "known_error": "In our tests on ten bulk crystals with gaps over 1.5 eV in r²SCAN, a main entry was typically 16% from the measured one and 0.6 to 1.3 times it, but three or four times off against films of AlN and GaN, and other entries were rougher."}, "notes": ["r is in Voigt's notation, with x, y and z along a, b and c. Symmetry gives the entries that aren't listed, and all change sign in the inverted crystal.", "Each largest value is over all polarisations of the light and directions of the field. The field's sense, which isn't given, is the one that makes r positive, and its parts' signs follow that.", "A field E changes the refractive index n by −n³rE/2.", "The remaining notes are on the crystal's structure and ground state.", "In a wide-gap oxide of Ti, V, Nb, Ta, Mo or W, the gap in r²SCAN is typically 0 to 15% below the measured edge of absorption, by our tests."], "values": {"largest_r_pm_per_V": 3.21, "largest_n3r_pm_per_V": 23.6, "largest_n3r_over_the_permittivity_along_the_field_pm_per_V": 1.8, "of_the_largest_r": {"light_polarised": "at θ = 38° from z and φ = 0° from x", "field": "at θ = 57° from z and φ = 0° from x", "electrons_part_pm_per_V": 0.94, "ions_part_pm_per_V": 2.27, "clamped_permittivity_along_the_field": 14.0, "vibrations_that_give_most": [{"frequency_cm-1": 255, "part_pm_per_V": 0.79, "kinetic_energy": "62% on Ti, 22% on Al and 16% on O"}, {"frequency_cm-1": 545, "part_pm_per_V": 0.57, "kinetic_energy": "68% on O and 27% on Al"}, {"frequency_cm-1": 287, "part_pm_per_V": 0.52, "kinetic_energy": "49% on Ti, 29% on O and 22% on Al"}]}, "of_the_largest_n3r_over_the_permittivity": {"light_polarised": "at θ = 44° from z and φ = 0° from x", "field": "at θ = 74° from z and φ = 0° from x", "refractive_index": 1.95, "r_pm_per_V": 3.08, "electrons_part_pm_per_V": 0.95, "ions_part_pm_per_V": 2.13, "clamped_permittivity_along_the_field": 12.7, "vibrations_that_give_most": [{"frequency_cm-1": 255, "part_pm_per_V": 0.93, "kinetic_energy": "62% on Ti, 22% on Al and 16% on O"}, {"frequency_cm-1": 545, "part_pm_per_V": 0.67, "kinetic_energy": "68% on O and 27% on Al"}]}, "r_pm_per_V": {"r51": -2.75, "r33": -2.52, "r42": -1.14, "r13": -0.57, "r23": -0.57}, "electrons_parts_pm_per_V": {"r51": -0.84, "r33": -0.26, "r42": -0.15, "r13": -0.77, "r23": -0.14}, "ions_parts_pm_per_V": {"r51": -1.91, "r33": -2.26, "r42": -1.0, "r13": 0.21, "r23": -0.43}, "refractive_indices_for_light_polarised": {"along a": 1.994, "along b": 1.983, "along c": 1.911}}, "measured": ["Measured on Al2TiO5 (Cmcm): refractive index 2.06 (at 589 nm, greatest principal value).", "Measured on Al2TiO5 (orthorhombic, Cmcm): refractive index 1.98 (at 589 nm, least principal value).", "Measured on Al2TiO5 (Cmcm): refractive index 2.025 (at 589 nm, least principal value)."], "structure": {"cell": {"a": 3.624, "b": 9.445, "c": 9.525}, "sites": [["Al", "4a", 0, 0.1422, 0], ["Al", "4a", 0, 0.1901, 0.3234], ["Ti", "4a", 0, 0.1263, 0.6311], ["O", "4a", 0, 0.0438, 0.449], ["O", "4a", 0, 0.0595, 0.1808], ["O", "4a", 0, 0.2465, 0.8238], ["O", "4a", 0, 0.307, 0.4955], ["O", "4a", 0, 0.3181, 0.1502]], "relaxed_in": "r²SCAN", "starting_structure": "a calculated one from the Alexandria database"}, "ground_state": {"method": "r²SCAN", "program": "dft", "energy_above_hull_meV_per_atom": 34, "magnetic_order": "none"}, "notes_on_the_results": {"notes": ["The electrons' response keeps r²SCAN's own gap, which is about 3.7 eV on its k-mesh, though a mesh can miss the band edges. The cell is clamped, as above its acoustic resonances, so the part that a piezoelectric strain adds is left out.", "The product n³r is largest for about the same light and field as r.", "The remaining notes are on the crystal's structure and ground state.", "Another structure of this formula, one from the Materials Project in space group Cmcm, lies 12 meV per atom below the crystal."]}, "run_times": {"this_property": ["r²SCAN DFPT Raman tensors and χ⁽²⁾ with their ground state (16 atoms, 50 k-points, further k-points of its own for the field's response): 32 s on 16 vCPUs (AMD EPYC).", "r²SCAN DFPT Γ-point phonons, permittivity and Born charges with their ground state (16 atoms, 80 k-points, further k-points of its own for the field's response): 36 s on 16 vCPUs (AMD EPYC).", "Together these used 18 vCPU-minutes."]}}